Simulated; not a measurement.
{"formula": "NiCu3", "space_group": "Cmmm", "property": "surface energy and work function", "of": {"face": "(0 0 1)", "terminations": ["NiCu, with 2 Cu at 1.26 Å beneath it as cut", "2 Cu, with NiCu at 1.26 Å beneath it as cut"]}, "method": {"name": "r²SCAN on a slab", "program": "dft", "known_error": "In our r²SCAN tests, work functions were 0.2 eV too low on average and up to 0.7 (37 faces of 16 crystals), and five elements' mean surface energies within 21% of measurement; compounds' are untested."}, "notes": ["The slab has no spin, so any moment that Ni would take up at the face is left out.", "The surface stress is rough: in our test on one face of a metal, it went from 0.8 to 1.9 N/m with the mesh and the thickness.", "The cut breaks 39.7 Cu–Cu (2.50 to 2.52 Å), 22.7 Ni–Cu (2.50 Å) and 5.7 Ni–Ni (2.52 Å) bonds per nm², for the two new faces together.", "The slab's two sides differ, so its energy and stress are their means, and any pair of numbers is in the order of the terminations.", "The slab is bare and stoichiometric. A learned potential (PET-OMat) chose its cut and starting positions, from which r²SCAN relaxed it, with its middle held. A reconstruction may have been missed, and no other thickness was tried."], "structure": {"cell": {"a": 5.038, "b": 7.007, "c": 2.521}, "sites": [["Ni", "2a", 0, 0, 0], ["Cu", "2b", 0.5, 0, 0], ["Cu", "4f", 0.25, 0.25, 0.5]], "relaxed_in": "r²SCAN", "starting_structure": "a calculated one from the Alexandria database", "slab": {"atoms": 24, "thickness_A": 15.1, "surface_cell": {"a": 4.32, "b": 4.31, "gamma": 108.6}}}, "values": {"mean_surface_energy_J_per_m2": 2.05, "work_function_eV": [4.22, 4.65], "mean_tensile_surface_stress_averaged_over_directions_N_per_m": 1.4, "outer_atoms_move_out_from_slab_middle_A": [{"Ni": -0.17, "Cu": -0.07}, {"Cu": -0.06}]}, "ground_state": {"method": "r²SCAN", "program": "dft", "energy_above_hull_meV_per_atom": 24, "magnetic_order": "none"}, "notes_on_the_results": {"notes": ["Another cut of this face gives 2.03 J/m²."]}, "run_times": {"this_property": ["The learned potential PET-OMat, first guess at the structure, which DFT may not use (4 atoms): 7 s on 4 vCPUs (AMD EPYC).", "The learned potential PET-OMat, screening and relaxations of candidate slabs, 4 runs (at most 112 atoms): from 23 s (1 face) to 78 s (12 faces) on 16 vCPUs, summing to 2.6 min.", "r²SCAN relaxation in a fixed cell, 4 runs (cell with vacuum): from 29 s (24 atoms, 81 k-points, 4 steps) to 80 s (48 atoms, 48 k-points, 5 steps) on 16 vCPUs (Intel Xeon), summing to 2.9 min.", "r²SCAN single point, 5 runs: from 25 s (8 atoms, 2,288 k-points) to 81 s (48 atoms, 88 k-points, cell with vacuum) on 16 vCPUs (Intel Xeon), summing to 4.5 min.", "r²SCAN single point, 3 runs (4 atoms): from 31 s (4,394 k-points) to 75 s (4,598 k-points) on 4 vCPUs (Intel Xeon), summing to 2.6 min.", "Together these used 2.8 vCPU-hours.", "These runs were for 4 cuts of its faces together."]}}